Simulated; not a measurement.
{"series": "A metal's adatom takes a ligand from the terrace and desorbs (the metal and its face: Ti on Ti(0001); the element that it takes: Cl; its other ligands, which are O atoms: 0; the atoms of that element on the cell's terrace: 1)", "what_changes": "the atoms of that element that it already has", "about": "These values are gathered from the members' own records, and the series may have further members that aren't given here. A pair of members is compared in the methods that have both. The methods disagree on it if two put it in opposite orders, each by more than any stated margin, and it's otherwise too close to tell if one is within that margin. Signs are counted likewise. A percentage is null where the mean size is within the margin. Agreement between methods doesn't show that they're right.", "quantities": [{"quantity": "the barrier to the ligand's uptake, from the lowest earlier minimum, in eV", "methods_and_checks": ["Plane-wave PAW DFT on slabs in the DFT code, with no zero-point terms. A learned potential proposed the structures, r²SCAN+rVV10 converged them, and any other method is a single point on those. This sort of step hasn't been checked against measurements. In a related check of 14 measured bonds of H, O, Cl and I atoms to metals, r²SCAN+rVV10 overbound by a mean 12% (28% in the four with a halogen), where RPBE erred by 5%. The methods' agreement is therefore also counted without them. Each member's path starts from just one arrangement. So a difference of several tenths of an eV, or as much as a barrier itself, may only reflect the side from which the ligand comes, or a missed path."], "members": [{"member": "0", "note": "Its own record lists a doubt. One of its adsorbed product's ligands still sits in a hollow of the terrace. The barrier's saddle is that of the approach across the terrace, with the new bond's atoms still 4.0 Å apart.", "r²SCAN+rVV10": 0.22, "rev-vdW-DF2": 0.16, "RPBE": 0.18}, {"member": "1", "note": "Its own record lists a doubt. The barrier's saddle is that of the approach across the terrace, with the new bond's atoms still 3.9 Å apart.", "r²SCAN+rVV10": 0.23, "rev-vdW-DF2": 0.14, "RPBE": 0.19}, {"member": "2", "note": "Another ligand's bond also changes on the way, so the path isn't that of this uptake alone. One of its adsorbed product's ligands still sits in a hollow of the terrace."}, {"member": "3", "note": "No path was found. It counts from a form of the surface 0.23 eV below the prepared one. One of its adsorbed product's ligands still sits in a hollow of the terrace."}], "agreement": {"margin": 0.03, "rev-vdW-DF2 against r²SCAN+rVV10": {"on_each_member's_sign": {"agree": 2, "disagree": 0}, "on_each_pair's_order": {"agree": 0, "disagree": 0, "too_close_to_tell": 1}, "mean_difference": -0.075, "mean_absolute_difference_as_percent_of_the_mean_size": 33.3, "mean_absolute_difference_in_changes_between_members_as_percent_of_their_mean_size": null}, "RPBE against r²SCAN+rVV10": {"on_each_member's_sign": {"agree": 2, "disagree": 0}, "on_each_pair's_order": {"agree": 0, "disagree": 0, "too_close_to_tell": 1}, "mean_difference": -0.04, "mean_absolute_difference_as_percent_of_the_mean_size": 17.8, "mean_absolute_difference_in_changes_between_members_as_percent_of_their_mean_size": null}}}, {"quantity": "the reaction energy of the ligand's uptake, to the lowest adsorbed product found, in eV", "methods_and_checks": ["Plane-wave PAW DFT on slabs in the DFT code, with no zero-point terms. A learned potential proposed the structures, r²SCAN+rVV10 converged them, and any other method is a single point on those. This sort of step hasn't been checked against measurements. In a related check of 14 measured bonds of H, O, Cl and I atoms to metals, r²SCAN+rVV10 overbound by a mean 12% (28% in the four with a halogen), where RPBE erred by 5%. The methods' agreement is therefore also counted without them."], "members": [{"member": "0", "note": "Its own record lists a doubt. One of its adsorbed product's ligands still sits in a hollow of the terrace.", "r²SCAN+rVV10": 0.04, "rev-vdW-DF2": 0.08, "RPBE": 0.08}, {"member": "1", "note": "Its own record lists a doubt.", "r²SCAN+rVV10": 0.07, "rev-vdW-DF2": -0.04, "RPBE": -0.08}, {"member": "2", "note": "Its own record lists a doubt. One of its adsorbed product's ligands still sits in a hollow of the terrace.", "r²SCAN+rVV10": 0.28, "rev-vdW-DF2": 0.32, "RPBE": 0.4}, {"member": "3", "note": "Its own record lists a doubt. It counts from a form of the surface 0.23 eV below the prepared one. One of its adsorbed product's ligands still sits in a hollow of the terrace.", "r²SCAN+rVV10": 0.55, "rev-vdW-DF2": 0.46}]}, {"quantity": "the desorption energy of the lowest adsorbed product found, in eV", "methods_and_checks": ["Plane-wave PAW DFT on slabs in the DFT code, with no zero-point terms. A learned potential proposed the structures, r²SCAN+rVV10 converged them, and any other method is a single point on those. This sort of step hasn't been checked against measurements. In a related check of 14 measured bonds of H, O, Cl and I atoms to metals, r²SCAN+rVV10 overbound by a mean 12% (28% in the four with a halogen), where RPBE erred by 5%. The methods' agreement is therefore also counted without them."], "members": [{"member": "0", "note": "Its own record lists a doubt. One of its adsorbed product's ligands still sits in a hollow of the terrace.", "r²SCAN+rVV10": 4.5, "rev-vdW-DF2": 4.86, "RPBE": 3.9}, {"member": "1", "note": "Its own record lists a doubt.", "r²SCAN+rVV10": 4.61, "rev-vdW-DF2": 4.95, "RPBE": 3.66}, {"member": "2", "note": "Its own record lists a doubt. One of its adsorbed product's ligands still sits in a hollow of the terrace.", "r²SCAN+rVV10": 4.77, "rev-vdW-DF2": 4.93, "RPBE": 3.21}, {"member": "3", "note": "Its own record lists a doubt. One of its adsorbed product's ligands still sits in a hollow of the terrace.", "r²SCAN+rVV10": 5.25, "rev-vdW-DF2": 5.26, "RPBE": 3.19}], "agreement": {"margin": 0.03, "rev-vdW-DF2 against r²SCAN+rVV10": {"on_each_member's_sign": {"agree": 4, "disagree": 0}, "on_each_pair's_order": {"agree": 5, "disagree": 0, "too_close_to_tell": 1}, "mean_difference": 0.218, "mean_absolute_difference_as_percent_of_the_mean_size": 4.5, "mean_absolute_difference_in_changes_between_members_as_percent_of_their_mean_size": 51.0}, "RPBE against r²SCAN+rVV10": {"on_each_member's_sign": {"agree": 4, "disagree": 0}, "on_each_pair's_order": {"agree": 0, "disagree": 5, "too_close_to_tell": 1}, "mean_difference": -1.29, "mean_absolute_difference_as_percent_of_the_mean_size": 27.0, "mean_absolute_difference_in_changes_between_members_as_percent_of_their_mean_size": 207.1}}}, {"quantity": "the reaction energy, to the product in the gas, in eV", "methods_and_checks": ["Plane-wave PAW DFT on slabs in the DFT code, with no zero-point terms. A learned potential proposed the structures, r²SCAN+rVV10 converged them, and any other method is a single point on those. This sort of step hasn't been checked against measurements. In a related check of 14 measured bonds of H, O, Cl and I atoms to metals, r²SCAN+rVV10 overbound by a mean 12% (28% in the four with a halogen), where RPBE erred by 5%. The methods' agreement is therefore also counted without them."], "members": [{"member": "0", "note": "Its own record lists a doubt. One of its adsorbed product's ligands still sits in a hollow of the terrace.", "r²SCAN+rVV10": 4.54, "rev-vdW-DF2": 4.94, "RPBE": 3.98}, {"member": "1", "note": "Its own record lists a doubt.", "r²SCAN+rVV10": 4.69, "rev-vdW-DF2": 4.91, "RPBE": 3.58}, {"member": "2", "note": "Its own record lists a doubt. One of its adsorbed product's ligands still sits in a hollow of the terrace.", "r²SCAN+rVV10": 5.04, "rev-vdW-DF2": 5.25, "RPBE": 3.61}, {"member": "3", "note": "Its own record lists a doubt. It counts from a form of the surface 0.23 eV below the prepared one. One of its adsorbed product's ligands still sits in a hollow of the terrace.", "r²SCAN+rVV10": 5.8, "rev-vdW-DF2": 5.72, "RPBE": 3.78}], "agreement": {"margin": 0.03, "rev-vdW-DF2 against r²SCAN+rVV10": {"on_each_member's_sign": {"agree": 4, "disagree": 0}, "on_each_pair's_order": {"agree": 5, "disagree": 0, "too_close_to_tell": 1}, "mean_difference": 0.188, "mean_absolute_difference_as_percent_of_the_mean_size": 4.5, "mean_absolute_difference_in_changes_between_members_as_percent_of_their_mean_size": 35.1}, "RPBE against r²SCAN+rVV10": {"on_each_member's_sign": {"agree": 4, "disagree": 0}, "on_each_pair's_order": {"agree": 2, "disagree": 3, "too_close_to_tell": 1}, "mean_difference": -1.28, "mean_absolute_difference_as_percent_of_the_mean_size": 25.5, "mean_absolute_difference_in_changes_between_members_as_percent_of_their_mean_size": 113.8}}}]}